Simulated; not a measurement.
{"formula": "Co4SnSe8", "space_group": "F-43m", "property": "spin–orbit splittings at the band edges", "method": {"name": "r²SCAN with spin–orbit coupling", "program": "dft", "known_error": "In our tests on 11 semiconductors with no atom heavier than tellurium, r²SCAN's split-off energies were typically 5% under the measured ones (in Carrier and Wei, arXiv:cond-mat/0403409), while its gaps are usually too narrow, and its spin splittings have had only one test against measurement (Sakano et al., arXiv:1205.3005)."}, "notes": ["The bands, and so the gap, were made self-consistent with spin–orbit coupling, with no atom moved.", "Coordinates of k are in the reciprocal axes of the conventional cell.", "The remaining notes are on the crystal's structure and ground state.", "With spin–orbit coupling a gap in r²SCAN is usually too narrow, so it needn't be nearer the real one than the gap without."], "structure": {"cell": {"a": 10.283}, "sites": [["Co", "16e", 0.3809, 0.3809, 0.3809], ["Sn", "4a", 0, 0, 0], ["Se", "16e", 0.1432, 0.1432, 0.1432], ["Se", "16e", 0.6081, 0.6081, 0.6081]], "relaxed_in": "r²SCAN", "starting_structure": "a calculated one from the Alexandria database"}, "values": {"r²SCAN_gap_without_the_coupling_eV": 0.51, "r²SCAN_gap_with_the_coupling_eV": 0.41, "valence_top_at": "near k = (0.33, 0, 0)", "conduction_bottom_at": "X", "valence_spin_splitting_meV": 0, "conduction_spin_splitting_meV": 0, "conduction_spin_splitting_coefficient_α_eV_Å": 0.12}, "ground_state": {"method": "r²SCAN", "program": "dft", "energy_above_hull_meV_per_atom": 32, "magnetic_order": "none"}, "notes_on_the_results": {"notes": ["Without the coupling, neither edge is a threefold level that lies clear of the other bands, so no split-off energy is given.", "Spins at the valence edge: the band's two branches lie within 1 meV of each other. The edge is a valley away from the k-points at which time reversal makes them meet, so it has no linear coefficient.", "Spins at the conduction edge: the band's two branches lie within 1 meV of each other. Near X they part by 2αk, with a linear coefficient α of 0.12 eV Å across [1 0 0] and next to nothing along it. The spins turn the opposite way to k as k goes round the point, in Dresselhaus's pattern. Their component along any one axis makes up at most 50% of their squared length, with each direction of k weighted by its splitting squared. The points that are equivalent to it, or nearly, have other axes, and over them all the share is 33%. Rashba's pattern makes up 0% of the spins' squared length, with the same weights.", "The remaining notes are on the crystal's structure and ground state.", "At its size, the gap in r²SCAN is typically 20 to 40% too narrow, by our tests, and can be under half the real one."]}, "run_times": {"this_property": ["r²SCAN+SOC single point with band energies (13 atoms, 4×4×4 k-mesh, with a search for the band edges over many further k-points): 48 s on 16 vCPUs (AMD EPYC)."]}}